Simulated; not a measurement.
{"formula": "NaBiCu2F8", "space_group": "I422", "property": "electric field gradients and quadrupole couplings", "method": {"name": "r²SCAN+U (U = 3 eV on Cu)", "program": "dft", "known_error": "In our tests on 74 crystals, none a known magnet or with a U, 83 quadrupole couplings lay typically 10% from the measured ones, but small ones can be far off, and in four salts with nearly degenerate d orbitals Fe's Mössbauer splittings were mostly 1.6 to 3 times too large."}, "notes": ["The gradients are for atoms at rest. Vzz is the tensor's principal value of largest size. A coupling is the size of eQVzz/h, for the isotope's tabulated quadrupole moment Q (Stone, IAEA, INDC(NDS)-0833, 2021, and for Bi arXiv:2503.19488). The gradients are calculated with harder PAW data than usual, which can change the gradients at elements other than Bi by about a tenth.", "Spin–orbit coupling is left out, which can move the gradients at and beside Bi. In our tests it moved some heavy elements' by next to nothing, and Bi's in Bi₂Se₃ by over half.", "The gradients are those of the magnetic state, whose order, uneven filling of the orbitals or slight distortion can give a site a gradient or an asymmetry that the structure's symmetry forbids. Where it makes a site's atoms differ, the largest is given. An NQR line leaves out the hyperfine field of that order, which would split it.", "The remaining notes are on the crystal's structure and ground state.", "In our tests on five chlorides and bromides, the gap in r²SCAN with a U was up to 1.5 eV too narrow. We have tested no fluoride, whose gap may be several eV too narrow.", "r²SCAN+U can choose the wrong magnetic order, or give one to a crystal that really has none.", "Where Cu is beyond divalent, the gap and the moments can be false: r²SCAN with a U gave both to LaCuO₃, whose films are paramagnetic metals (Wang et al., arXiv:2504.07369, 2025)."], "caution": "The crystal's structure or ground state is in some doubt; see the notes after the results.", "values": {"sites": {"Na": {"Vzz_1e21_V_per_m2": 0.29, "asymmetry": 0.0, "isotope": "23Na", "quadrupole_coupling_size_MHz": 0.718, "highest_NQR_line_MHz": 0.359}, "Bi": {"Vzz_1e21_V_per_m2": 3.33, "asymmetry": 0.0, "Vzz_axis": "along c", "isotope": "209Bi", "quadrupole_coupling_size_MHz": 34.0, "highest_NQR_line_MHz": 5.67}, "Cu": {"Vzz_1e21_V_per_m2": -16.6, "asymmetry": 0.04, "isotope": "63Cu", "quadrupole_coupling_size_MHz": 88.4, "highest_NQR_line_MHz": 44.2}, "F": {"Vzz_1e21_V_per_m2": 8.35, "asymmetry": 0.53}}}, "structure": {"cell": {"a": 5.421, "c": 10.439}, "sites": [["Na", "2a", 0, 0, 0], ["Bi", "2b", 0, 0, 0.5], ["Cu", "4d", 0, 0.5, 0.25], ["F", "16k", 0.1753, 0.3174, 0.6242]], "relaxed_in": "r²SCAN+U (U = 3 eV on Cu)", "starting_structure": "a calculated one, made by putting other elements into a structure from the Materials Project or the Crystallography Open Database and relaxing it with the learned potential PET-OMat"}, "ground_state": {"method": "r²SCAN+U", "program": "dft", "energy_above_hull_meV_per_atom": 0, "magnetic_order": "antiferromagnetic"}, "notes_on_the_results": {"notes": ["By Löwdin's projections, Bi's p orbital along the axis of Vzz holds 0.41 electrons, and the two across it 0.41 each on average. These counts move charge from anions to cations, so they compare only between sites with like neighbours, and to about 0.03 electron. In our tests an imbalance of under 0.2 electron followed the gradient poorly.", "The remaining notes are on the crystal's structure and ground state.", "The electrons with a U may settle in several states, and this is the lowest that a search found in this cell."]}, "run_times": {"this_property": ["r²SCAN+U single point with electric field gradients (24 atoms, 128 k-points, spin-polarised, 800 eV cutoff): 71 s on 16 vCPUs (Intel Xeon).", "r²SCAN+U single point (24 atoms, 128 k-points, spin-polarised): 33 s on 16 vCPUs (Intel Xeon).", "Together these used 28 vCPU-minutes."]}}